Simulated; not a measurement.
{"formula": "SrPuRuO6", "space_group": "P-31c", "property": "band gap", "method": {"name": "HSE06, without phonons or spin–orbit coupling", "program": "dft", "known_error": "We have no test on such magnets, and in our tests on four magnetic dioxides of actinides HSE06 missed the measured gap by 0.3 eV on average."}, "notes": ["Whether the gap is direct is judged in the zone of the magnetic cell, which is twice as large as the crystal's primitive cell and folds its bands.", "Spin–orbit coupling, which is left out, splits a partly filled f shell, and may change this gap markedly.", "The remaining notes are on the crystal's structure and ground state.", "A partly filled 5f shell has several states in r²SCAN, and a calculation can end in one that is up to 0.1 eV per atom above the lowest, with another gap and another ranking of the magnetic orders.", "r²SCAN puts the filled 5f levels of plutonium too high and the empty ones too low, so the real gap may be much wider than r²SCAN's, as it was by 1.5 to 2 eV in our tests of three dioxides.", "The magnetic orders were compared without spin–orbit coupling, which is strong on Ru, and can change which is lowest.", "r²SCAN can choose the wrong magnetic order, or give one to a crystal that really has none."], "caution": "The crystal's structure or ground state is in some doubt; see the notes after the results.", "structure": {"cell": {"a": 5.441, "c": 10.562}, "sites": [["Sr", "2b", 0, 0, 0], ["Pu", "2c", "1/3", "2/3", 0.25], ["Ru", "2d", "2/3", "1/3", 0.25], ["O", "12i", 0.0235, 0.3801, 0.6467]], "relaxed_in": "r²SCAN", "starting_structure": "a calculated one from the Alexandria database"}, "values": {"band_gap_eV": 2.3, "gap_type": "indirect", "least_direct_gap_eV": 2.42, "band_gap_with_spin_orbit_eV": null}, "ground_state": {"method": "r²SCAN", "program": "dft", "energy_above_hull_meV_per_atom": 70, "band_gap_eV": 1.0, "band_gap_with_spin_orbit_eV": 0.88, "magnetic_order": "antiferromagnetic"}, "notes_on_the_results": {"notes": ["HSE06 with spin–orbit coupling isn't set up here for magnets. The change that the coupling makes in r²SCAN would leave a gap of 2.18 eV, but what it does to this partly filled shell there needn't hold in HSE06.", "The remaining notes are on the crystal's structure and ground state.", "The ground state's moments on plutonium are the spins alone, without the orbital moments that spin–orbit coupling brings. The real moments on plutonium, and their order, may be quite different, or they may vanish.", "In its magnetic order, a distortion shifts atoms by up to 0.02 Å, which is averaged out in the structure that is given.", "The ground state's band edges weren't searched for again with spin–orbit coupling, so its gap with that may be too wide."]}, "run_times": {"this_property": ["HSE06 single point with band energies, 2 runs (36 atoms, 16 k-points, bands at 7 k-points, spin-polarised): 47 to 58 min each on 32 vCPUs (Intel Xeon).", "PBEsol+U single point, 2 runs (36 atoms, 6 k-points, spin-polarised): 38 to 70 s each on 4 vCPUs (Intel Xeon).", "PBEsol+U search for the lowest filling of the orbitals (36 atoms, 6 k-points, spin-polarised, light settings): 15 min on 4 vCPUs (Intel Xeon).", "HSE06 single point with band energies, with its SCF unconverged (36 atoms, 16 k-points, bands at 7 k-points, spin-polarised): 4.5 min on 32 vCPUs (Intel Xeon).", "Together these used 59 vCPU-hours."]}}